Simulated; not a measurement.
{"subject": "Segregation of Ag to the coincidence interface of Ir(111) with Ti-terminated TiN(111)", "series": ["Guests at the coincidence interface of Ir(111) with Ti-terminated TiN(111), in which the guest changes", "Ag at the interfaces of Ir (fcc), in which the other material or the faces that meet changes"], "method": "Plane-wave PAW r²SCAN, at a cutoff of 570 eV, with no spin–orbit coupling, zero-point energy or entropy. The periodic cell has 187 sites and one guest for every 1.02 nm² of the interface, 10.9 Å from its images. Its size is fixed, and its second interface, whose atoms are held, is 13.4 Å away across the Ir. The learned potential PET-MAD proposed forms at the interface from 27 starts. r²SCAN relaxed 7 of those forms, mostly the likeliest to be lowest. The perfect crystal, in a cell of 108 sites, was searched likewise. The starts had the guest both on sites and in holes, and an atom that it replaces goes to the perfect crystal. A guest beside a vacancy wasn't tried, and a large one may lie lower there. Nor was it tried on the sites of the TiN or inside that, where it may lie lower. Relaxations ran to 0.015 eV/Å, looser than the program's default, on 4 k-points with a Gaussian smearing of 0.25 eV. Each energy is a single point on 25 k-points, at a smearing of 0.15 eV, with a search for lower electronic states, extrapolated to no smearing. In those the program solves a few k-points and interpolates to the rest, which isn't its default, and the search's trials take a coarser mesh. The other cells' meshes are about as dense. The other methods are such single points on r²SCAN's lowest structures, scaled to their own volume of Ir: PBEsol (480 eV, lengths × 0.9959) and RPBE (480 eV, lengths × 1.011). Neighbours are an element's atoms up to 1.25 times as far as its nearest. A segregation energy is a form's energy less that of the guest's lowest form in the perfect crystal, so a negative one means that the interface binds it. Whether the guest would dissolve or precipitate isn't tested.", "known_errors": "In our tests on 6 cases at interfaces, twice the area moved the lowest segregation energy by 0.04 eV on average (8% of the mean size, and at most 0.11 eV), and the change in the work of separation by 0.07 eV on average (8% of the mean size, and at most 0.18 eV). Harder searches on other potentials found a form over 0.05 eV lower, in the bulk or at the interface, in none of 20 random cases, and on the faces in 4 of 20. None of those tests had a compound wire or SiO2. ", "lab_check": "Too few measurements could be compared to pass or fail our segregation energies at interfaces. Against the only one, a loosely measured enthalpy at Al's interface with Al₂O₃, r²SCAN bound the guest too weakly, by 57% of the measured size.", "clean_interface": {"method": "r²SCAN", "surface_cells_of_wire_and_partner": [16, 13], "angle_between_their_shortest_lattice_vectors_deg": 13.9, "wire_strain_percent": 0, "partner_principal_strains_percent": [0.8, 0.8], "wire_thickness_A": 13.4, "partner_thickness_A": 9.4, "wire_atoms_in_a_full_layer": 16, "wire_atoms_added_at_the_interface": 0, "wires_outer_layers": [{"atoms": 16, "spacing_from_the_partners_first_layer_A": 2.2}], "pairs_across_the_interface": {"Ir-N": {"shortest_A": 3.36}, "Ir-Ti": {"shortest_A": 2.41, "within_3.61_A": {"pairs_per_nm2": 46.9, "mean_A": 2.88}}}, "work_of_separation_J_m2": 5.85, "work_of_parting_one_layer_within_the_wire_J_m2": 3.65, "found_by": "learned potentials' searches over translations and the number of the wire's atoms, with the lowest forms relaxed in r²SCAN. The orientation and termination were chosen, and the interface was kept sharp."}, "in_the_perfect_crystal": [{"form": "in place of Ir", "r²SCAN": {"site_without_the_guest": {"neighbours": "12 Ir at a mean 2.72 Å", "Voronoi_volume_A3": 14.2}, "guest_to_neighbours_A": {"Ir": [2.76, 2.76, 2.76, 2.76, 2.76, 2.76, 2.76, 2.76, 2.76, 2.76, 2.76, 2.76]}, "guest_Voronoi_volume_A3": 14.9, "largest_move_of_the_host_A": 0.04, "guest_Bader_charge_e": 0.2, "guest_Hirshfeld_moment_muB": 0.0}, "PBEsol": {"guest_Hirshfeld_moment_muB": 0.0}, "RPBE": {"guest_Hirshfeld_moment_muB": 0.0}}], "at_the_interface": [{"form": "in place of Ir, 3.4 Å from the plane", "such_places_per_nm2": 2.93, "r²SCAN": {"site_without_the_guest": {"neighbours": "12 Ir at a mean 2.74 Å", "Voronoi_volume_A3": 14.5}, "guest_to_neighbours_A": {"Ir": [2.75, 2.75, 2.76, 2.76, 2.79, 2.8, 2.8, 2.8, 2.8, 2.81, 2.82, 2.85]}, "guest_Voronoi_volume_A3": 15.4, "largest_move_of_the_host_A": 0.11, "guest_Bader_charge_e": 0.19, "guest_Hirshfeld_moment_muB": 0.0, "segregation_energy_eV": -0.42}, "PBEsol": {"guest_Hirshfeld_moment_muB": 0.0}, "RPBE": {"guest_Hirshfeld_moment_muB": 0.0}}, {"form": "in place of Ir, 3.4 Å from the plane", "such_places_per_nm2": 2.93, "r²SCAN": {"site_without_the_guest": {"neighbours": "12 Ir at a mean 2.73 Å", "Voronoi_volume_A3": 14.4}, "guest_to_neighbours_A": {"Ir": [2.74, 2.75, 2.75, 2.76, 2.77, 2.78, 2.79, 2.79, 2.8, 2.82, 2.83, 2.84]}, "guest_Voronoi_volume_A3": 15.3, "largest_move_of_the_host_A": 0.11, "guest_Bader_charge_e": 0.19, "guest_Hirshfeld_moment_muB": 0.0, "segregation_energy_eV": -0.39}}, {"form": "in place of Ir, 3.4 Å from the plane", "such_places_per_nm2": 2.93, "r²SCAN": {"site_without_the_guest": {"neighbours": "12 Ir at a mean 2.73 Å", "Voronoi_volume_A3": 14.3}, "guest_to_neighbours_A": {"Ir": [2.73, 2.75, 2.75, 2.75, 2.76, 2.77, 2.78, 2.78, 2.8, 2.8, 2.82, 2.84]}, "guest_Voronoi_volume_A3": 15.1, "largest_move_of_the_host_A": 0.1, "guest_Bader_charge_e": 0.2, "guest_Hirshfeld_moment_muB": 0.0, "segregation_energy_eV": -0.39}}, {"form": "in place of Ir, 3.4 Å from the plane", "such_places_per_nm2": 2.93, "r²SCAN": {"site_without_the_guest": {"neighbours": "12 Ir at a mean 2.72 Å", "Voronoi_volume_A3": 14.3}, "guest_to_neighbours_A": {"Ir": [2.69, 2.72, 2.72, 2.75, 2.77, 2.78, 2.78, 2.78, 2.79, 2.8, 2.81, 2.86]}, "guest_Voronoi_volume_A3": 15.0, "largest_move_of_the_host_A": 0.1, "guest_Bader_charge_e": 0.19, "guest_Hirshfeld_moment_muB": 0.0, "segregation_energy_eV": -0.33}}, {"form": "in place of Ir, 3.4 Å from the plane", "such_places_per_nm2": 2.93, "r²SCAN": {"site_without_the_guest": {"neighbours": "12 Ir at a mean 2.72 Å", "Voronoi_volume_A3": 14.3}, "guest_to_neighbours_A": {"Ir": [2.74, 2.75, 2.75, 2.76, 2.77, 2.77, 2.77, 2.78, 2.78, 2.78, 2.79, 2.81]}, "guest_Voronoi_volume_A3": 15.0, "largest_move_of_the_host_A": 0.11, "guest_Bader_charge_e": 0.2, "guest_Hirshfeld_moment_muB": 0.0, "segregation_energy_eV": -0.31}}, {"form": "in place of Ir, 1.1 Å from the plane (the roomiest site)", "such_places_per_nm2": 2.93, "r²SCAN": {"site_without_the_guest": {"neighbours": "2 Ti at a mean 2.67 Å, 9 Ir at a mean 2.74 Å and 3 N at a mean 3.92 Å", "Voronoi_volume_A3": 14.8}, "guest_to_neighbours_A": {"Ti": [2.61, 2.87, 3.24], "Ir": [2.7, 2.76, 2.76, 2.77, 2.79, 2.8, 2.8, 2.81, 2.83], "N": [3.41, 4.11, 4.25]}, "guest_Voronoi_volume_A3": 15.5, "largest_move_of_the_host_A": 0.08, "guest_Bader_charge_e": -0.14, "guest_Hirshfeld_moment_muB": 0.0, "segregation_energy_eV": -0.23}}, {"form": "in place of Ir, 3.4 Å from the plane (the tightest site)", "such_places_per_nm2": 0.98, "r²SCAN": {"site_without_the_guest": {"neighbours": "12 Ir at a mean 2.71 Å", "Voronoi_volume_A3": 14.0}, "guest_to_neighbours_A": {"Ir": [2.7, 2.7, 2.7, 2.72, 2.73, 2.73, 2.77, 2.77, 2.77, 2.79, 2.79, 2.79]}, "guest_Voronoi_volume_A3": 14.6, "largest_move_of_the_host_A": 0.06, "guest_Bader_charge_e": 0.19, "guest_Hirshfeld_moment_muB": 0.0, "segregation_energy_eV": -0.19}}], "lowest_form": {"segregation_energy_eV": {"r²SCAN": -0.42, "PBEsol": -0.35, "RPBE": -0.38}, "agreement": "The methods agree on the sign. In r²SCAN, PBEsol and RPBE the interface binds the guest. They span 0.07 eV, or 17% of the largest."}, "cohesion": {"method": "The cell is parted between its two materials by 13 Å of vacuum, with a dipole correction, and relaxed. The change in the work of separation is the guest's energy on the faces less that in its lowest form at the interface (Rice and Wang's measure), so a positive one strengthens it and a negative one embrittles it. This is ideal brittle parting, with no plasticity, and it matters only as far as the guest gathers there. r²SCAN relaxed 4 of the potential's forms on the faces. The two materials stay joined at the cell's second interface.", "lab_check": "This sort missed its lab check, of the sign of a guest's effect on adhesion. With the guest in the lowest form that counted on either face, r²SCAN (in some cases r²SCAN+rVV10) had the right sign in 12 of 13 cases where it lowers a measured adhesion, and in 6 of 11 where it raises one (3 of 11 before we found values on oxides' faces unsound, and stopped counting them). With the guest kept on the wire's face those were 9 of 13 and 9 of 11. Most of the measurements are loose, and a bare face can be far more reactive than a real one.", "doubts": ["Some of these results are doubtful; see the notes after them."], "with_the_guest_on_the_face_of_the_wire": {"form": "in place of Ir, 0.5 Å beyond the outermost plane of the face of Ir", "r²SCAN": {"site_without_the_guest": {"neighbours": "9 Ir at a mean 2.71 Å"}, "guest_off_that_site_A": 0.52, "guest_to_neighbours_A": {"Ir": [2.82, 2.82, 2.82, 2.82, 2.82, 2.82, 3.08, 3.08, 3.08]}, "largest_move_of_the_host_A": 0.06, "guest_Bader_charge_e": 0.18, "guest_Hirshfeld_moment_muB": 0.0, "change_in_work_function_eV": -0.05, "segregation_energy_eV": -1.45}, "PBEsol": {"guest_Hirshfeld_moment_muB": 0.0}, "RPBE": {"guest_Hirshfeld_moment_muB": 0.0}, "change_in_work_of_separation_eV_per_guest": {"r²SCAN": -1.03, "PBEsol": -1.03, "RPBE": -1.06}}, "with_the_guest_on_the_face_of_the_other_material": {"form": "added, 2.1 Å beyond the outermost plane of the face of TiN", "r²SCAN": {"guest_to_neighbours_A": {"Ti": [2.76, 2.76, 2.76], "N": [3.66, 3.66, 3.66]}, "largest_move_of_the_host_A": 0.03, "guest_Bader_charge_e": -0.68, "guest_Hirshfeld_moment_muB": 0.05, "change_in_work_function_eV": -0.31}, "PBEsol": {"guest_Hirshfeld_moment_muB": 0.08}, "RPBE": {"guest_Hirshfeld_moment_muB": 0.07}}, "notes_on_the_results": {"doubts": ["In r²SCAN, PBEsol and RPBE, on the faces, the cell without the guest is magnetic, and the guest can change its moments.", "The clean Ir parts more easily within itself, so this isn't where the joint would break, and its own atoms may also gain by staying on the other face."]}}, "structure": {"about": "The lowest form at the interface, relaxed in r²SCAN, in Å, from the guest outwards. The interface is normal to z.", "cell": [[10.875, 0.0, 0.0], [-5.437, 9.418, 0.0], [5.437, -3.139, 22.777]], "atoms": "Ag 0.00 0.00 0.00; Ir -2.74 0.02 -0.11; Ir 1.35 -2.39 -0.06; Ir 2.76 0.04 -0.06; Ir 1.34 2.41 -0.07; Ir -1.40 -2.42 -0.09; Ir -1.35 -0.87 2.29; Ir -1.40 2.42 -0.07; Ir -0.02 -1.57 -2.32; Ir 1.35 0.81 -2.32; Ir -0.03 1.56 2.33; Ir -1.38 0.81 -2.32; Ir 1.40 -0.77 2.35; Ir -2.67 1.54 2.19; Ir 2.65 1.59 2.23; Ir 2.67 -1.53 -2.28; Ir -0.05 -3.17 2.19; Ir -2.72 -1.55 -2.30; Ir -0.02 3.14 -2.29; Ir -4.03 -0.81 2.07; Ir 2.70 -3.07 2.20; Ir 4.04 -2.30 -0.10; Ir 1.25 3.94 2.20; Ti 1.34 0.80 4.43; Ti -1.61 0.15 4.42; Ir -2.79 -3.17 2.08; Ir 4.11 -0.70 2.19; Ir -4.09 -2.34 -0.14; Ir 1.33 -3.91 -2.29; Ir -4.07 2.38 -0.07; Ir 2.69 3.14 -2.29; Ir 4.06 0.81 -2.29; Ir -1.38 -3.92 -2.29; Ir -4.08 0.81 -2.30; Ir -2.74 3.16 -2.29; Ir -1.40 3.99 2.21; Ir 1.35 -0.77 -4.51; Ir -1.36 -0.78 -4.51; Ir -0.03 1.58 -4.52; Ti 0.52 -2.05 4.41; Ti -0.72 2.93 4.39; Ir 2.68 -4.68 -0.07; Ir 2.68 4.69 -0.10; Ir -5.42 0.04 -0.09; Ir -0.01 -3.14 -4.51; Ir 2.70 1.60 -4.51; Ir -2.74 1.59 -4.51; N 0.06 -0.37 5.57; Ti -2.33 -2.72 4.41; Ti 3.38 -1.42 4.40; Ir -5.38 1.56 2.21; Ir 4.04 -3.89 -2.29; Ir 5.41 -1.54 -2.30; Ir -4.09 3.94 2.25; Ir 4.06 -0.75 -4.50; Ir 2.70 -3.12 -4.51; Ir -2.74 -3.13 -4.50; Ir -4.09 -0.76 -4.49; Ir 1.32 3.94 -4.50; Ir -1.39 3.94 -4.51; Ti 2.25 3.71 4.40; N 0.96 2.51 5.56; Ti -3.72 2.29 4.39; N -2.02 1.82 5.58; Ti 4.22 1.55 4.38; N 3.00 0.30 5.55; N -2.89 -1.08 5.52; N -0.74 -3.28 5.57; N 2.15 -2.60 5.58; Ir 5.41 -3.06 2.06; Ti -0.28 -4.96 4.39; Ti 2.59 -4.32 4.39; Ir -5.45 3.15 -2.28; Ir 0.00 0.01 -6.72; Ti -0.33 1.31 6.78; Ti -1.18 -1.59 6.77; Ti 1.74 -0.89 6.78; Ir 5.38 -4.68 -0.09; Ir -5.46 4.70 -0.07; Ir -6.81 2.37 -0.06; Ir -2.70 0.00 -6.71; Ir -1.36 -2.37 -6.70; Ir 2.70 0.05 -6.73; Ir 1.32 2.37 -6.73; Ir 1.35 -2.32 -6.74; Ir -5.45 1.60 -4.50; Ir -4.10 3.94 -4.51; Ir -1.37 2.36 -6.74; N 3.89 3.23 5.58; Ti -3.28 0.58 6.75; N -4.96 1.07 5.57; Ti 2.61 2.01 6.78; Ti 6.23 -0.59 4.39; Ir 5.41 -3.12 -4.49; N 5.09 -1.90 5.51; Ti 0.91 -3.78 6.76; N 1.34 -5.47 5.60; Ti 5.55 -3.66 4.40; Ti -2.42 3.48 6.76; N 1.34 0.81 8.00; Ir 6.77 -3.92 -2.31; N -1.60 0.10 7.99; Ir 4.05 -2.29 -6.70; Ir -4.10 -2.33 -6.66; Ir -6.86 3.89 2.22; Ir -0.06 4.73 -6.70; Ti 4.67 -0.17 6.75; Ir -4.07 2.37 -6.73; N 0.49 -2.09 8.00; Ti 3.84 -3.06 6.75; N 4.27 -4.77 5.57; N -0.74 3.00 8.00; Ir -5.44 0.06 -6.70; Ir -2.75 4.75 -6.74; N -2.43 -2.81 7.98; N 3.42 -1.38 7.99; Ti -5.35 2.74 6.76; Ir -6.82 3.94 -4.51; N -3.68 2.26 8.01; Ir -1.35 0.74 -9.00; Ir -0.01 -1.61 -9.00; Ir 1.34 0.81 -9.04; N 4.28 1.52 8.00; Ti 0.07 -0.39 9.22; Ir -2.73 -1.62 -8.86; N 2.59 -4.26 8.01; N -0.33 -4.99 8.01; Ir 2.75 -1.49 -9.00; Ir -0.08 3.18 -9.00; Ti 0.94 2.51 9.22; Ti -1.99 1.79 9.23; Ti 3.01 0.31 9.22; Ti -2.85 -1.12 9.23; Ti 6.77 -2.33 6.71; Ti 2.16 -2.57 9.23; Ti -0.76 -3.30 9.24; Ir -5.47 4.71 -6.73; Ir -4.01 0.80 -8.99; Ir -6.84 2.37 -6.73; N 7.25 -4.00 5.51; Ir -2.74 3.20 -9.04; N 6.35 -0.64 7.98; N 5.53 -3.54 7.98; Ti 5.96 -5.23 6.76; Ir -5.40 -1.50 -8.86; Ti 3.85 3.21 9.23; N -0.32 1.32 10.44; N -1.21 -1.61 10.41; N 1.72 -0.89 10.44; Ir -1.42 5.60 -8.99; Ti 5.10 -1.86 9.23; Ti 1.34 -5.47 9.28; N -3.24 0.55 10.42; N 2.62 1.99 10.44; Ir -5.43 3.15 -9.04; Ti 5.95 1.04 9.24; N 0.87 -3.80 10.47; Ti 0.09 -0.34 -11.18; Ti 4.27 -4.73 9.24; Ir -6.77 0.85 -9.00; Ir -4.13 5.50 -9.04; N 4.70 -0.19 10.41; Ti 0.97 2.47 -11.18; Ti -2.02 1.82 -11.17; N 3.85 -3.03 10.42; Ti 2.96 0.30 -11.18; Ti -2.87 -0.99 -11.19; Ir -8.22 4.70 -6.70; Ti 2.15 -2.61 -11.17; Ti 8.88 -4.50 6.75; N -5.31 2.70 10.47; Ti -1.14 4.61 -11.19; Ti -5.00 1.06 -11.19; Ti 7.20 -4.02 9.23; N 3.03 -5.90 10.47; N 7.63 -5.71 7.99; Ir -6.87 5.44 -8.99; Ti -4.10 3.95 -11.20; Ir -8.25 3.18 -9.00; N 6.78 -2.33 10.38; Ti -5.88 -1.94 -11.19; N 5.96 -5.20 10.41; Ti -6.98 3.22 -11.17; Ti -6.15 6.18 -11.19; Ir -9.61 5.55 -8.86; N 8.85 -4.52 10.42; Ti -8.99 5.35 -11.19"}, "run_times": ["relaxations with the learned potential PET-MAD, which propose the guest's sites, 3 runs (108 to 187 atoms): 135 to 263 s each on 16 vCPUs (AMD EPYC).", "r²SCAN relaxation, 4 runs (108 to 109 atoms): 135 to 880 s each on 8 vCPUs (AMD EPYC).", "r²SCAN single point, with a search for lower electronic states, in the DFT code, 7 runs (108 to 187 atoms): 302 to 5,659 s each on 16 vCPUs (AMD EPYC, Intel Xeon).", "r²SCAN single point, with a search for lower electronic states, in the DFT code, 2 runs (108 to 187 atoms): 45 to 132 s each on one H200.", "PBEsol stresses of the perfect crystal, for its lattice, in the DFT code (1 atoms): 5 s on 16 vCPUs (AMD EPYC).", "PBEsol single point, with a search for lower electronic states, in the DFT code, 2 runs (108 to 187 atoms): 155 to 2,670 s each on 16 vCPUs (AMD EPYC, Intel Xeon).", "PBEsol single point, with a search for lower electronic states, in the DFT code, 3 runs (108 to 187 atoms): 21 to 77 s each on one H200.", "RPBE stresses of the perfect crystal, for its lattice, in the DFT code (1 atoms): 5 s on 16 vCPUs (AMD EPYC).", "RPBE single point, with a search for lower electronic states, in the DFT code, 2 runs (108 to 187 atoms): 186 to 784 s each on 16 vCPUs (AMD EPYC).", "RPBE single point, with a search for lower electronic states, in the DFT code, 3 runs (108 to 187 atoms): 22 to 76 s each on one H200.", "r²SCAN relaxation, 2 runs (187 atoms): 16 to 57 s each on one H200.", "r²SCAN relaxation, 8 runs (187 atoms): 315 to 1,000 s each on 16 vCPUs (AMD EPYC, Intel Xeon).", "r²SCAN single point, with a search for lower electronic states, in the DFT code, in which at least one calculation stopped for want of memory: 75 s on 16 vCPUs (AMD EPYC).", "r²SCAN single point, with a search for lower electronic states, in the DFT code (187 atoms): 1,190 s on 32 vCPUs (AMD EPYC).", "r²SCAN relaxation, 5 runs (187 to 188 atoms): 888 to 1,938 s each on 32 vCPUs (AMD EPYC).", "r²SCAN single point, with a search for lower electronic states, in the DFT code, 5 runs (187 to 188 atoms): 141 to 178 s each on one H100.", "PBEsol single point, with a search for lower electronic states, in the DFT code, 3 runs (187 to 188 atoms): 50 to 56 s each on one H100.", "RPBE single point, with a search for lower electronic states, in the DFT code, 3 runs (187 to 188 atoms): 49 to 58 s each on one H100."]}